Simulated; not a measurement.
{"formula": "CrRh7", "space_group": "Fm-3m", "property": "Bader charges", "method": {"name": "r²SCAN, with Bader's analysis of the density", "program": "our DFT code", "known_error": "In our tests on over 100 crystals, our DFT code's and VASP's mean charges of an element differed by 0.01 e in the median, and by about 0.3 e at most, in perchlorates, where our DFT code's match a calculation with all the electrons."}, "notes": ["Sites are numbered by element in the order of the structure's list, and are given only where an element's atoms differ by 0.05 e or more.", "A Bader charge is not an oxidation state: in a salt it's usually smaller, and in an alloy it also counts how the atoms share the space.", "Our own script averages the atoms' charges, and gives any maximum of the density on a bond between two like atoms of a non-metal or metalloid to those atoms.", "Electrons between the atoms, as in an electride, count as an atom's unless the density has a maximum there.", "The remaining notes are on the crystal's structure and ground state.", "r²SCAN can give a metal moments that are too large, or that the real one lacks, and can choose the wrong order."], "structure": {"cell": {"a": 7.591}, "sites": [["Cr", "4a", 0, 0, 0], ["Rh", "4b", 0.5, 0.5, 0.5], ["Rh", "24d", 0, 0.25, 0.25]], "relaxed_in": "r²SCAN", "starting_structure": "a calculated one from the Alexandria database"}, "values": {"mean_charges_e": {"Cr": 1.04, "Rh": -0.15}, "charges_of_unlike_sites_e": {"Rh1": -0.01, "Rh2": -0.17}, "mean_basin_volumes_Å3": {"Cr": 9.6, "Rh": 14.2}}, "ground_state": {"method": "r²SCAN", "program": "our DFT code", "energy_above_hull_meV_per_atom": 0, "magnetic_order": "ferromagnetic"}, "run_times": {"this_property": ["Our DFT code, r²SCAN single point with Bader charges (8 atoms, 9×9×9 k-mesh, spin-polarised): 28 s on 4 vCPUs (AMD EPYC)."]}}